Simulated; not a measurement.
{"formula": "SrGa", "space_group": "Pnma", "property": "Bader charges", "method": {"name": "r²SCAN, with Bader's analysis of the density", "program": "our DFT code", "known_error": "In our tests on over 100 crystals, our DFT code's and VASP's mean charges of an element differed by 0.01 e in the median, and by about 0.3 e at most, in perchlorates, where our DFT code's match a calculation with all the electrons."}, "notes": ["A Bader charge is not an oxidation state: in a salt it's usually smaller, and in an alloy it also counts how the atoms share the space.", "Our own script averages the atoms' charges, and gives any maximum of the density on a bond between two like atoms of a non-metal or metalloid to those atoms.", "Electrons between the atoms, as in an electride, count as an atom's unless the density has a maximum there."], "values": {"mean_charges_e": {"Sr": 1.3, "Ga": -1.3}, "mean_basin_volumes_Å3": {"Sr": 23.6, "Ga": 39.1}}, "structure": {"cell": {"a": 8.825, "b": 4.43, "c": 6.412}, "sites": [["Sr", "4c", 0.1795, 0.25, 0.1242], ["Ga", "4c", 0.0219, 0.25, 0.6018]], "relaxed_in": "r²SCAN", "starting_structure": "a calculated one from the Alexandria database"}, "ground_state": {"method": "r²SCAN", "program": "our DFT code", "energy_above_hull_meV_per_atom": 27, "magnetic_order": "none"}, "run_times": {"this_property": ["Our DFT code, r²SCAN single point with Bader charges (8 atoms, 336 k-points): 43 s on 4 vCPUs (Intel Xeon)."]}}